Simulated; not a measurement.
{"formula": "BaSn4", "space_group": "Cmcm", "property": "Mössbauer parameters", "of": {"nucleus": "119Sn"}, "method": {"name": "r²SCAN", "program": "dft", "known_error": "In our tests its isomer shifts missed 27 measured ones by 0.12 mm/s on average, and its splittings were typically a quarter off, and too large for tin(II)."}, "notes": ["The parameters are for atoms at rest. Velocities are for the γ ray of 23.87 keV. The splitting has the sign of eQVzz, for the excited level's tabulated quadrupole moment Q of −132 mb (Stone, IAEA, INDC(NDS)-0833, 2021). A site's number counts its element's sites in the structure's order.", "The isomer shift is against CaSnO₃ or SnO₂, from the density at the nucleus by a straight line that is fitted to the measured shifts of 27 sites. How well it ranks similar crystals hasn't been tested.", "Spin–orbit coupling is left out, which can move the gradients at and beside Sn. In our tests it moved some heavy elements' by next to nothing, and Bi's in Bi₂Se₃ by over half.", "Where the asymmetry is near 1, the signs and Vzz's axis say little.", "The remaining notes are on the crystal's structure and ground state.", "r²SCAN puts grey tin, the reference for Sn, about 0.1 eV per atom too far below white tin, the metal (against the real difference in Mehl et al., arXiv:2010.07168). So a metal's formation energy can be about 0.1 eV too high for each Sn atom, as our fit to measured intermetallics also finds, with a wide scatter. That changes its energy above the hull only where elemental Sn is a competing phase."], "structure": {"cell": {"a": 4.64, "b": 17.708, "c": 7.469}, "sites": [["Ba", "4c", 0, 0.3879, 0.25], ["Sn", "4a", 0, 0, 0], ["Sn", "4c", 0, 0.5912, 0.25], ["Sn", "8f", 0, 0.1943, 0.0563]], "relaxed_in": "r²SCAN", "starting_structure": "a calculated one from the Alexandria database"}, "values": {"sites": {"Sn1": {"isomer_shift_mm_per_s": 2.73, "quadrupole_splitting_mm_per_s": -1.28, "Vzz_1e21_V_per_m2": 15.4, "asymmetry": 0.19, "Vzz_axis": "at 45° to its shortest bond (to Sn)"}, "Sn2": {"isomer_shift_mm_per_s": 2.59, "quadrupole_splitting_mm_per_s": 0.63, "Vzz_1e21_V_per_m2": -6.73, "asymmetry": 0.91, "Vzz_axis": "along c"}, "Sn3": {"isomer_shift_mm_per_s": 2.41, "quadrupole_splitting_mm_per_s": 1.01, "Vzz_1e21_V_per_m2": -12.0, "asymmetry": 0.31, "Vzz_axis": "at 25° to its shortest bond (to Sn)"}}, "mean_isomer_shift_mm_per_s": 2.53}, "ground_state": {"method": "r²SCAN", "program": "dft", "energy_above_hull_meV_per_atom": 97, "magnetic_order": "none"}, "notes_on_the_results": {"notes": ["By Löwdin's projections, Sn1's valence shell holds 1.58 s and 2.35 p electrons, of which the p orbital along the axis of Vzz holds 0.66 electrons, and the two across it 0.84 each on average; Sn2's valence shell holds 1.57 s and 2.40 p electrons, of which the p orbital along the axis of Vzz holds 0.86 electrons, and the two across it 0.77 each on average; Sn3's valence shell holds 1.49 s and 2.52 p electrons, of which the p orbital along the axis of Vzz holds 0.91 electrons, and the two across it 0.80 each on average. These counts move charge from anions to cations, so they compare only between sites with like neighbours, and to about 0.03 electron. In our tests an imbalance of under 0.2 electron followed the gradient poorly. In a few test crystals an s electron was worth about +3.6 mm/s of shift, and a p electron −0.4."]}, "run_times": {"this_property": ["r²SCAN single point with electric field gradients, 2 runs (10 atoms): 19 s (756 k-points) and 27 s (1,296 k-points) on 16 vCPUs (AMD EPYC).", "r²SCAN single point (10 atoms, 360 k-points): 15 s on 16 vCPUs (AMD EPYC).", "Together these used 16 vCPU-minutes."]}}